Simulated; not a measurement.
{"material": "AlN with Sr on 12.5% of the cation sites and Hf on 12.5% of the cation sites, stress-free", "series": ["AlN with 6 X on cation sites and 6 Hf on cation sites, in a cell of 48 formula units, stress-free: the element X changes", "AlN with 6 Sr on cation sites and 6 X on cation sites, in a cell of 48 formula units, stress-free: the element X changes", "AlN with n Sr on cation sites and n Hf on cation sites, in a cell of 48 formula units, stress-free: the number n changes"], "method": "Plane-wave PAW DFT in our DFT code, with static nuclei, in a neutral periodic cell of 48 formula units, Al36Sr6Hf6N48. Structures were searched with the learned potential PET-MAD, which also proposed the steps, and relaxed on r²SCAN+rVV10's forces at the k-point (¼, ¼, ¼). Values in r²SCAN, PBEsol and LDA are each relaxed again in that functional, on its own lattice, and HSE06's are single points on the r²SCAN+rVV10 structures. Energies, gaps and charges are taken on four k-points that include Γ, after a search for lower electronic states, which also tries spin in the main method, and in the others if the gap is narrow. A gap is between the last filled and the first empty level there, a defect's included. The smooth cutoff is centred at 570 eV, or 510 eV in HSE06. The cell's size and c/a are free, and it keeps its hexagonal or cubic shape. The cations are in one fixed quasi-random arrangement. Coordinations are Hoppe's effective ones, with their weighted bond lengths. The layered structure is the wurtzite's own cell, relaxed with each column's mean buckling held at zero, so it needn't be a minimum. Rock salt and zinc blende have a quasi-random arrangement of their own. Two cells' levels are lined up by the mean electrostatic potential at their N atoms. There is no vibrational, surface or interface energy.", "known_errors": ["The checks against measurements give mean differences, for r²SCAN+rVV10 unless another method is named. Our marks were set beforehand. A value's is in brackets, and changes between compositions or stresses have to be within 50% of their size, with 80% going the right way.", "The lattice constant a, against AlScN and GaScN films: 0.8% off on 13 values (mark 1%); the changes are 31% off; 9 of 9 go the right way. This met our marks.", "The ratio c/a, against AlScN, AlBN, GaScN and ZnMgO films: 0.9% off on 20 values (mark 1.5%); the changes are 33% off; 12 of 12 go the right way. This met our marks.", "The HSE06 gap, against AlScN, AlBN, AlYN and ZnMgO films: 12% off on 13 values (mark 10%); the changes are 39% off; 7 of 8 go the right way. This missed our marks.", "The dopant's share past which rock salt is lower than wurtzite, against where it first appears in films: 33% off on 4 values (mark 25%). This missed our marks. It's 49% against 35 to 40% in AlScN, 37% against 58% in ZnMgO, and 19% against 30% in AlCrN.", "Other dopants weren't checked, nor the effects of vacancies or strain.", "VASP's r²SCAN+rVV10 differs by 1% on 7 energies (of 339 meV per formula unit on average).", "In undoped crystals, on 33 energies (of 350 meV per formula unit on average), the differences from the RPA are 3% for r²SCAN+rVV10, 5% for r²SCAN, 9% for PBEsol, 6% for LDA and 4% for HSE06.", "A doped cell's stress-free phases are searched twice, the second time harder. So a lower form may remain.", "Another quasi-random arrangement of the dopants changed 36 energies between phases by 5% on average, and 27 meV per formula unit at most."], "doubts": ["Some of these results are doubtful; see the notes after them."], "energy_over_the_wurtzite_phase_meV_per_formula_unit": {"layered hexagonal (held flat)": {"r²SCAN+rVV10": 205.6, "r²SCAN": 214.4, "PBEsol": 162.5, "LDA": 160.5, "HSE06": 198.8, "methods_agree_on_the_sign": "yes"}, "rock salt": {"r²SCAN+rVV10": 338.4, "PBEsol": 261.1, "LDA": 252.6, "HSE06": 342.1, "methods_agree_on_the_sign": "yes among these, but there is no value in r²SCAN"}, "zinc blende": {"r²SCAN+rVV10": 74.5, "r²SCAN": 74.9, "PBEsol": 68.9, "LDA": 70.0, "HSE06": 79.4, "methods_agree_on_the_sign": "yes"}}, "lowest_of_these": {"r²SCAN+rVV10": "wurtzite", "r²SCAN": "wurtzite", "PBEsol": "wurtzite", "LDA": "wurtzite", "HSE06": "wurtzite"}, "changes": {"from": "AlN, stress-free", "the layered hexagonal (held flat) phase's energy over the wurtzite phase's, in meV per formula unit": {"r²SCAN+rVV10": -11.8, "r²SCAN": -13.0, "PBEsol": -22.2, "LDA": -20.7, "HSE06": -17.1, "methods_agree_on_the_sign": "yes"}, "the rock salt phase's energy over the wurtzite phase's, in meV per formula unit": {"r²SCAN+rVV10": 37.5, "PBEsol": 52.4, "LDA": 58.6, "HSE06": 51.7, "methods_agree_on_the_sign": "yes among these, but there is no value in r²SCAN"}, "the zinc blende phase's energy over the wurtzite phase's, in meV per formula unit": {"r²SCAN+rVV10": 26.6, "r²SCAN": 26.6, "PBEsol": 24.4, "LDA": 24.9, "HSE06": 27.1, "methods_agree_on_the_sign": "yes"}, "the wurtzite phase's gap, in eV": {"r²SCAN+rVV10": -3.14, "r²SCAN": -3.12, "PBEsol": -2.67, "LDA": -3.04, "HSE06": -3.09, "methods_agree_on_the_sign": "yes"}, "the wurtzite phase's last filled and first empty levels, in eV": {"HSE06": [1.56, -1.53]}}, "phases": {"wurtzite": {"search": "PET-MAD relaxed 51 starts, of which 51 kept this phase, and r²SCAN+rVV10 refined 2.", "r²SCAN+rVV10": {"a_A": 3.272, "c_A": 5.161, "c_over_a": 1.578, "mean_u": 0.3859, "least_and_most_buckling_of_a_column_A": [0.18, 0.79], "volume_per_cation_site_A3": 23.92, "by_element": {"Al": {"coordination": 3.9, "bond_A": 1.909, "bader_charge_e": 2.48}, "Hf": {"coordination": 4.0, "bond_A": 2.056, "bader_charge_e": 2.31}, "Sr": {"coordination": 4.1, "bond_A": 2.395, "bader_charge_e": 1.41}, "N": {"coordination": 3.5, "bond_A": 1.929, "bader_charge_e": -2.33}}}, "r²SCAN": {"a_A": 3.277, "c_A": 5.172}, "PBEsol": {"a_A": 3.277, "c_A": 5.159}, "LDA": {"a_A": 3.25, "c_A": 5.115}, "gap_eV": {"r²SCAN+rVV10": 1.75, "r²SCAN": 1.78, "PBEsol": 1.44, "LDA": 1.38, "HSE06": 2.54}}, "layered hexagonal (held flat)": {"r²SCAN+rVV10": {"a_A": 3.512, "c_A": 4.291, "c_over_a": 1.222, "mean_u": 0.5, "least_and_most_buckling_of_a_column_A": [0.0, 0.0], "volume_per_cation_site_A3": 22.92, "by_element": {"Al": {"coordination": 4.4, "bond_A": 1.971, "bader_charge_e": 2.5}, "Hf": {"coordination": 4.7, "bond_A": 2.099, "bader_charge_e": 2.35}, "Sr": {"coordination": 4.8, "bond_A": 2.404, "bader_charge_e": 1.4}, "N": {"coordination": 4.0, "bond_A": 1.994, "bader_charge_e": -2.34}}}, "r²SCAN": {"a_A": 3.518, "c_A": 4.299}, "PBEsol": {"a_A": 3.521, "c_A": 4.281}, "LDA": {"a_A": 3.493, "c_A": 4.242}, "gap_eV": {"r²SCAN+rVV10": 2.4, "r²SCAN": 2.44, "PBEsol": 1.99, "LDA": 1.96, "HSE06": 3.17}, "last_filled_and_first_empty_levels'_shifts_from_the_wurtzite_phase_eV": {"HSE06": [-0.38, 0.24]}}, "rock salt": {"search": "PET-MAD relaxed 67 starts, of which 50 kept this phase, and r²SCAN+rVV10 refined 2.", "r²SCAN+rVV10": {"a_A": 4.354, "volume_per_cation_site_A3": 20.64, "by_element": {"Al": {"coordination": 4.7, "bond_A": 1.999, "bader_charge_e": 2.5}, "Hf": {"coordination": 5.6, "bond_A": 2.186, "bader_charge_e": 2.39}, "Sr": {"coordination": 5.7, "bond_A": 2.461, "bader_charge_e": 1.39}, "N": {"coordination": 4.3, "bond_A": 2.026, "bader_charge_e": -2.35}}}, "PBEsol": {"a_A": 4.337}, "LDA": {"a_A": 4.299}, "gap_eV": {"r²SCAN+rVV10": 2.58, "PBEsol": 2.07, "LDA": 2.02, "HSE06": 3.32}, "last_filled_and_first_empty_levels'_shifts_from_the_wurtzite_phase_eV": {"HSE06": [-0.57, 0.21]}}, "zinc blende": {"search": "PET-MAD relaxed 51 starts, of which 51 kept this phase, and r²SCAN+rVV10 refined 2.", "r²SCAN+rVV10": {"a_A": 4.575, "volume_per_cation_site_A3": 23.93, "by_element": {"Al": {"coordination": 3.9, "bond_A": 1.915, "bader_charge_e": 2.48}, "Hf": {"coordination": 3.9, "bond_A": 2.044, "bader_charge_e": 2.28}, "Sr": {"coordination": 4.0, "bond_A": 2.385, "bader_charge_e": 1.4}, "N": {"coordination": 3.5, "bond_A": 1.933, "bader_charge_e": -2.32}}}, "r²SCAN": {"a_A": 4.582}, "PBEsol": {"a_A": 4.579}, "LDA": {"a_A": 4.542}, "gap_eV": {"r²SCAN+rVV10": 1.96, "r²SCAN": 1.99, "PBEsol": 1.58, "LDA": 1.57, "HSE06": 2.68}, "last_filled_and_first_empty_levels'_shifts_from_the_wurtzite_phase_eV": {"HSE06": [-0.35, -0.21]}}}, "r²SCAN+rVV10_structure_of_the_wurtzite_phase": {"cell_A": [[9.815, 0.0, 0.0], [0.0, 11.333, 0.0], [0.0, 0.0, 10.322]], "fractional_positions": {"Al": "0.9973 0.9996 0.9960; 0.1546 0.2582 0.0044; 0.9978 0.1617 0.2485; 0.1564 0.4114 0.2505; 0.9941 0.9996 0.5023; 0.1450 0.2625 0.4970; 0.9888 0.1698 0.7451; 0.1477 0.4161 0.7449; 0.9980 0.4994 0.9938; 0.9981 0.6718 0.2595; 0.1577 0.9275 0.2637; 0.9903 0.5031 0.5077; 0.1479 0.7548 0.5041; 0.9874 0.6649 0.7434; 0.1542 0.9083 0.7457; 0.3255 0.1800 0.2595; 0.5073 0.4113 0.2607; 0.5116 0.2528 0.4892; 0.3248 0.4914 0.0220; 0.5094 0.7352 0.0040; 0.5096 0.9275 0.2690; 0.5177 0.7501 0.4987; 0.5135 0.8958 0.7410; 0.8357 0.2514 0.9891; 0.6740 0.1578 0.2617; 0.6778 0.9957 0.5046; 0.8343 0.2453 0.5041; 0.6725 0.1643 0.7342; 0.8385 0.4161 0.7475; 0.6743 0.5004 0.0021; 0.8361 0.7491 0.9913; 0.8387 0.9239 0.2582; 0.6811 0.5029 0.5069; 0.8371 0.7544 0.5059; 0.6842 0.6682 0.7453; 0.8449 0.9135 0.7466", "Hf": "0.1469 0.7481 0.0024; 0.5069 0.2635 0.0167; 0.3310 0.6720 0.2390; 0.3232 0.4869 0.4806; 0.8427 0.4100 0.2474; 0.6771 0.6731 0.2446", "Sr": "0.3438 0.9937 0.9964; 0.3364 0.0117 0.4974; 0.3171 0.1579 0.7409; 0.5040 0.4088 0.7473; 0.3373 0.6797 0.7550; 0.6695 0.9990 0.9840", "N": "0.9994 0.0034 0.1871; 0.1516 0.2533 0.1911; 0.9945 0.1639 0.4349; 0.1310 0.4195 0.4284; 0.0007 0.0076 0.6880; 0.1212 0.2669 0.6765; 0.9973 0.1671 0.9377; 0.1610 0.4219 0.9437; 0.0088 0.5115 0.1834; 0.1515 0.7619 0.2023; 0.9913 0.6623 0.4414; 0.1322 0.9055 0.4375; 0.9932 0.5035 0.6929; 0.1266 0.7561 0.6827; 0.9842 0.6539 0.9327; 0.1406 0.9088 0.9322; 0.3330 0.0079 0.2402; 0.5099 0.2477 0.2170; 0.3240 0.2283 0.4346; 0.5254 0.4215 0.4439; 0.3337 0.9458 0.7190; 0.5218 0.2219 0.6589; 0.3272 0.2061 0.9679; 0.4989 0.4381 0.9837; 0.3309 0.4840 0.2171; 0.5058 0.7649 0.1921; 0.3317 0.6764 0.4437; 0.5354 0.9020 0.4419; 0.2961 0.4832 0.6656; 0.5433 0.7454 0.6705; 0.3312 0.6570 0.0076; 0.5097 0.8650 0.9147; 0.6722 0.9999 0.2167; 0.8319 0.2383 0.1823; 0.6778 0.1631 0.4413; 0.8348 0.4127 0.4449; 0.6800 0.9961 0.6961; 0.8311 0.2528 0.6880; 0.6706 0.2022 0.9163; 0.8366 0.4164 0.9470; 0.6676 0.4955 0.1929; 0.8490 0.7595 0.1857; 0.6811 0.6623 0.4385; 0.8376 0.9146 0.4448; 0.7024 0.5141 0.6851; 0.8368 0.7531 0.6896; 0.6761 0.6582 0.9525; 0.8639 0.8988 0.9283"}}, "notes_on_the_results": {"doubts": ["In r²SCAN, the rock salt phase distorted past our own limit of 0.40 Å rms. It ended 0.59 Å rms from that lattice's sites."]}, "run_times": ["one phase's search with PET-MAD, and its r²SCAN+rVV10 relaxations in our DFT code, 6 runs (96 atoms): 158 to 397 s each on 8 vCPUs (AMD EPYC, AMD EPYC 9755).", "one route's r²SCAN+rVV10 relaxations and elastic bands in our DFT code, with starts and steps from PET-MAD (96 atoms): 890 s on 8 vCPUs (AMD EPYC 9755).", "r²SCAN+rVV10 single points in our DFT code, with a search for lower electronic states and Bader charges (96 atoms): 780 s on 8 vCPUs (AMD EPYC 9755).", "the phases, bands and saddle relaxed again in r²SCAN, in our DFT code, with steps from PET-MAD (96 atoms): 2,120 s on 8 vCPUs (AMD EPYC 9755).", "r²SCAN single points in our DFT code, with a search for lower electronic states (96 atoms): 397 s on 8 vCPUs (AMD EPYC 9755).", "the phases, bands and saddle relaxed again in PBEsol, in our DFT code, with steps from PET-MAD (96 atoms): 1,301 s on 8 vCPUs (AMD EPYC 9755).", "PBEsol single points in our DFT code, with a search for lower electronic states (96 atoms): 120 s on 8 vCPUs (AMD EPYC 9755).", "the phases, bands and saddle relaxed again in LDA, in our DFT code, with steps from PET-MAD (96 atoms): 1,707 s on 8 vCPUs (AMD EPYC 9755).", "LDA single points in our DFT code, with a search for lower electronic states (96 atoms): 124 s on 8 vCPUs (AMD EPYC 9755).", "HSE06 single points in our DFT code, with a search for lower electronic states (96 atoms): 40 s on one H100."]}